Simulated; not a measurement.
{"series": "SiCl4* → SiCl3* + Cl* on PtSi(011)", "what_changes": "the layer that covers the face", "about": "These values are gathered from the members' own records, and the series may have further members that aren't given here. A pair of members is compared in the methods that have both. The methods disagree on it if two put it in opposite orders, each by more than any stated margin, and it's otherwise too close to tell if one is within that margin. Signs are counted likewise. A percentage is null where the mean size is within the margin. Agreement between methods doesn't show that they're right.", "quantities": [{"quantity": "the top above the free molecule, in eV", "methods_and_checks": ["Plane-wave PAW DFT. rev-vdW-DF2 made the structures and vibrations, from starts that learned potentials proposed, and r²SCAN+rVV10, optB88-vdW and RPBE are single points on those structures. optB88-vdW is close kin to rev-vdW-DF2, so their agreement shows little. RPBE has no dispersion, so it binds large fragments too weakly, to the slab and to each other. A star marks what is adsorbed. Energies are electronic, with no zero-point energy unless they say so. PET-MAD ran with D3 dispersion. A covered cell keeps its whole layer, and no barrier to getting through that is counted. Against 15 barriers of small molecules on Ru, Rh, Ir and NiAl, derived from measurements (three are those of functionals that match molecular beams, one of them RPBE), the mean absolute error was 0.41 eV (46% of the mean size) in rev-vdW-DF2, 0.50 (55%) in r²SCAN+rVV10, 0.35 (39%) in optB88-vdW and 0.16 (18%) in RPBE. On average rev-vdW-DF2 put the 7 from the gas 0.56 eV (77%) too low, the 5 splittings on the surface 0.29 eV (31%) too low and the 3 recombinations 0.28 eV (22%) too high. In rev-vdW-DF2, 29 differences between them of over 0.2 eV (0.87 on average) were 58% off, and 86% had the right sign. So rev-vdW-DF2 missed our pass mark (0.2 eV and 25%, with differences under 50% off and 85% right in sign). RPBE met it. Trends between faces are barely tested. No measured case had a halogen, a precursor or a large ligand, or was on Mo or a silicide. That check is of clean faces. Among spectators only two values were checked, water's binding among O on Ru and CO's barrier to burning among O on Rh (with 0.44 of a layer, against the measured 0.5), and the mean absolute error was 0.18 eV (20% of the mean size) in rev-vdW-DF2, 0.33 (37%) in r²SCAN+rVV10, 0.18 (21%) in optB88-vdW and 0.27 (30%) in RPBE. These are too few for a pass."], "members": [{"member": "none", "rev-vdW-DF2": 0.13, "r²SCAN+rVV10": 0.12, "optB88-vdW": 0.04, "RPBE": 1.03}, {"member": "CH3*, 6 in the cell, or 3.8 a nm²", "note": "The saddle's mode hardly changes the reacting Si–Cl distance, so it's mainly another motion, such as a turn, a slide or an approach to the slab.", "rev-vdW-DF2": 0.0, "r²SCAN+rVV10": -0.02, "optB88-vdW": -0.16, "RPBE": 1.1}, {"member": "PF3*, 6 in the cell, or 3.8 a nm²", "note": "Its own record lists doubts. ", "r²SCAN+rVV10": 0.79, "optB88-vdW": 0.51, "RPBE": 2.44}, {"member": "Cl*, 8 in the cell, or 5.1 a nm²", "note": "Its own record lists doubts. ", "rev-vdW-DF2": 1.65, "r²SCAN+rVV10": 1.81, "optB88-vdW": 1.46, "RPBE": 3.27}, {"member": "F*, 8 in the cell, or 5.1 a nm²", "note": "Its own record lists doubts. ", "rev-vdW-DF2": 1.59, "r²SCAN+rVV10": 1.68, "optB88-vdW": 1.38, "RPBE": 2.77}, {"member": "Cl*, 9 in the cell, or 5.7 a nm²", "note": "Its own record lists doubts. ", "rev-vdW-DF2": 1.83, "r²SCAN+rVV10": 1.95, "optB88-vdW": 1.72, "RPBE": 3.63}, {"member": "Pt*, 16 in the cell, or 10.1 a nm²", "note": "Its own record lists doubts.", "rev-vdW-DF2": -0.37, "r²SCAN+rVV10": -0.59, "optB88-vdW": -0.45, "RPBE": 0.72}, {"member": "Si*, 25 in the cell, or 15.8 a nm²", "note": "Its own record lists doubts.", "rev-vdW-DF2": 0.12, "r²SCAN+rVV10": 0.28, "optB88-vdW": 0.02, "RPBE": 1.19}, {"member": "Pt*, 28 in the cell, or 17.7 a nm²", "note": "The saddle's mode hardly changes the reacting Si–Cl distance, so it's mainly another motion, such as a turn, a slide or an approach to the slab.", "rev-vdW-DF2": -0.41, "r²SCAN+rVV10": -0.58, "optB88-vdW": -0.48, "RPBE": 0.69}]}]}